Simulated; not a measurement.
{"formula": "Fe3CrSb2(PO4)6", "space_group": "R3", "property": "Bader charges", "method": {"name": "r²SCAN+U (U = 2.5 eV on Fe and 1 eV on Cr), with Bader's analysis of the density", "program": "our DFT code", "known_error": "In our tests on over 100 crystals, our DFT code's and VASP's mean charges of an element differed by 0.01 e in the median, and by about 0.3 e at most, in perchlorates, where our DFT code's match a calculation with all the electrons."}, "notes": ["Sites are numbered by element in the order of the structure's list, and are given only where an element's atoms differ by 0.05 e or more.", "A Bader charge is not an oxidation state: in a salt it's usually smaller, and in an alloy it also counts how the atoms share the space.", "Our own script averages the atoms' charges, and gives any maximum of the density on a bond between two like atoms of a non-metal or metalloid to those atoms.", "The values leave out spin–orbit coupling.", "The remaining notes are on the crystal's structure and ground state.", "In our tests on oxides, the gap in r²SCAN with a U missed measured ones by 0.5 eV on average, and was about as often too wide as too narrow.", "r²SCAN+U can choose the wrong magnetic order, or give one to a crystal that really has none."], "caution": "The crystal's structure or ground state is in some doubt; see the notes after the results.", "values": {"mean_charges_e": {"Fe": 2.06, "Cr": 2.05, "Sb": 2.11, "P": 3.89, "O": -1.49}, "charges_of_unlike_sites_e": {"Fe1": 2.03, "Fe2": 2.11, "Fe3": 2.03, "O1": -1.49, "O2": -1.49, "O3": -1.51, "O4": -1.5, "O5": -1.52, "O6": -1.51, "O7": -1.46, "O8": -1.46}, "mean_basin_volumes_Å3": {"Fe": 7.6, "Cr": 7.7, "Sb": 20.1, "P": 2.8, "O": 15.6}}, "structure": {"cell": {"a": 8.57, "c": 22.176}, "sites": [["Fe", "3a", 0, 0, 0], ["Fe", "3a", 0, 0, 0.1973], ["Fe", "3a", 0, 0, 0.4995], ["Cr", "3a", 0, 0, 0.6984], ["Sb", "3a", 0, 0, 0.3611], ["Sb", "3a", 0, 0, 0.8624], ["P", "9b", 0.0414, 0.6676, 0.7594], ["P", "9b", 0.0436, 0.3768, 0.2603], ["O", "9b", 0.0264, 0.2101, 0.5357], ["O", "9b", 0.0277, 0.8161, 0.0353], ["O", "9b", 0.0149, 0.1872, 0.2569], ["O", "9b", 0.0161, 0.8305, 0.756], ["O", "9b", 0.1396, 0.6742, 0.8167], ["O", "9b", 0.1423, 0.4677, 0.3175], ["O", "9b", 0.1768, 0.4846, 0.5952], ["O", "9b", 0.1741, 0.6869, 0.0945]], "relaxed_in": "r²SCAN+U (U = 2.5 eV on Fe and 1 eV on Cr)", "starting_structure": "a calculated one from the Materials Project"}, "ground_state": {"method": "r²SCAN+U", "program": "our DFT code", "energy_above_hull_meV_per_atom": 41, "magnetic_order": "ferrimagnetic", "kind_of_order_is_decided_in_this_method": false}, "notes_on_the_results": {"notes": ["The remaining notes are on the crystal's structure and ground state.", "The magnetic order is undecided, since the lowest states are too close to rank with confidence."]}, "run_times": {"this_property": ["Our DFT code, r²SCAN+U single point with Bader charges (36 atoms, 108 k-points, spin-polarised): 93 s on 16 vCPUs (AMD EPYC)."]}}